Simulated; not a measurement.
{"formula": "HgBeSe2", "space_group": "Pna2_1", "property": "doping limits", "method": {"name": "r²SCAN supercells of the charged native defects, at one k-point, corrected for their size, and set against HSE06's band edges", "program": "VASP 6.6.1, with our DFT code for the band edges and the permittivity, and pydefect 0.10.1 for the correction", "known_error": "Where two crystals' limits differed by 0.75 eV or more, the one with the lower value had reached the higher measured carrier density in 26 of 26 p-type pairs, mostly against three oxides, and 36 of 47 n-type ones, and in wide gaps the limits can be too hopeful by 0.7 eV or more."}, "notes": ["The limits are from vacancies of Hg, Be and Se; interstitial Hg, Be and Se; the antisites Se on Hg, Se on Be, Hg on Se and Be on Se. Net charges are in brackets, with any spin. With its electrons paired, each is taken at its usual charges, or, if it has none, at growing charges of both signs, up to one that is too great for it, and beyond 4 only as far as its ions' full charges lead. Unpaired electrons are tried where one of those states has a level for them. A listed state needn't be the defect's stable one anywhere in the gap, and at a high charge may include carriers that the host traps beside it. The supercell has 48 atoms, and its images lie 9.5 Å apart. There, at one mean-value k-point, away from Γ, VASP relaxed 67 defect structures with PBEsol, and then, with r²SCAN, each defect's best at each charge that it held. A relaxation stops, often at its first step in the second functional, once it is predicted to gain under 4 meV more in the first or 8 meV in the second, and that gain is counted. One that runs out of steps may have up to 50 meV left. The size correction (after Kumagai and Oba) uses a static permittivity of 13.3 to 14.6 by axis.", "A limit is the Fermi level at which the first of these native defects costs nothing, and says nothing of whether a dopant dissolves or is shallow.", "The remaining notes are on the crystal's structure and ground state.", "The gap in r²SCAN is typically 20 to 30% too narrow, by our tests.", "With spin–orbit coupling a gap in r²SCAN is usually too narrow, so it needn't be nearer the real one than the gap without."], "caution": "Some of these results are doubtful; see the notes after them.", "values": {"host_band_gap_eV": 1.92, "p_type_limit_above_valence_band_eV": -0.27, "n_type_limit_below_conduction_band_eV": 0.32, "growth_for_these_limits": "the best for each doping"}, "structure": {"cell": {"a": 6.797, "b": 8.027, "c": 6.567}, "sites": [["Hg", "4a", 0.0879, 0.1249, 0], ["Be", "4a", 0.0712, 0.6256, 0.0068], ["Se", "4a", 0.0536, 0.5962, 0.6653], ["Se", "4a", 0.1103, 0.1527, 0.5978]], "relaxed_in": "r²SCAN", "starting_structure": "a calculated one from the Alexandria database"}, "ground_state": {"method": "r²SCAN", "program": "our DFT code", "energy_above_hull_meV_per_atom": 30, "magnetic_order": "none"}, "notes_on_the_results": {"notes": ["Aligned by the mean electrostatic potential, HSE06's valence-band top lies 0.29 eV below r²SCAN's, and its conduction-band bottom 0.18 eV above r²SCAN's, whose gap is 1.45 eV with the supercell's settings. These values leave out spin–orbit coupling, which narrows the ground state's gap by 0.10 eV. The chemical potentials are bounded by the crystal's competing phases, calculated in our DFT code with r²SCAN at 0 K. Any lower form of its own formula is ignored. These energies put the crystal 30 meV per atom above its competing phases of other formulas, so it is taken as level with them, which narrows the chemical potentials' range or fixes them.", "p-type limit: −0.27 eV, counted from the valence-band top into the gap, and so inside the band. Only with the Fermi level there would the Se vacancy (2+) cost nothing. By HSE06's edges that is too near the edge to tell whether p-type doping is hindered. This is with chemical potentials, counted from the elements at 0 K, of −0.52 eV for Hg, −1.88 eV for Be and 0.00 eV for Se, in equilibrium with elemental Se, solid BeSe from the Materials Project and solid HgSe from the Materials Project.", "In that growth, with the Fermi level at the valence-band top, the formation energies, in the order in which the donors would pin it, are 0.54 eV for the Se vacancy (2+), 0.56 eV for Se on Be (2+), 0.60 eV for interstitial Be (2+), 0.68 eV for Hg on Se (2+), 0.72 eV for interstitial Hg (2+), 0.83 eV for Se on Hg (2+), 2.03 eV for Be on Se (4+), 2.18 eV for Be on Se (3+, spin 1/2), 0.97 eV for Se on Hg (+, spin 1/2), 1.10 eV for Se on Be (+, spin 1/2), 2.67 eV for Be on Se (2+), 1.84 eV for the Se vacancy (+, spin 1/2), 2.04 eV for interstitial Be (+, spin 1/2), 2.12 eV for Hg on Se (+, spin 1/2), 2.20 eV for interstitial Hg (+, spin 1/2) and 3.78 eV for Be on Se (+, spin 1/2). Around the Se vacancy (2+), its 2 nearest Be (at first 2.25 Å away) move about 0.6 Å outwards, and its 2 nearest Hg (at first 2.66 to 2.68 Å away) move about 0.55 Å outwards.", "n-type limit: 0.32 eV, counted from the conduction-band bottom into the gap. With the Fermi level there, the Be vacancy (2−) costs nothing. This is with chemical potentials, counted from the elements at 0 K, of 0.00 eV for Hg, −1.36 eV for Be and −0.52 eV for Se, in equilibrium with elemental Hg, solid BeSe from the Materials Project and solid HgSe from the Materials Project.", "In that growth, with the Fermi level at the conduction-band bottom, the formation energies, in the order in which the acceptors would pin it, are −0.63 eV for the Be vacancy (2−), −0.49 eV for the Hg vacancy (2−), 0.95 eV for the Se vacancy (2−), 0.58 eV for the Be vacancy (−, spin 1/2), 3.62 eV for Hg on Se (4−), 3.16 eV for Hg on Se (3−, spin 1/2), 1.15 eV for the Hg vacancy (−, spin 1/2), 2.40 eV for Hg on Se (2−), 1.32 eV for the Se vacancy (−, spin 1/2), 5.46 eV for Be on Se (4−), 3.07 eV for interstitial Se (2−), 5.18 eV for Be on Se (3−, spin 1/2), 4.51 eV for Be on Se (2−), 2.42 eV for Hg on Se (−, spin 1/2), 3.30 eV for interstitial Se (−, spin 1/2) and 3.38 eV for Be on Se (−, spin 1/2). Where a defect costs more at a greater charge, by these energies it never takes that charge with the Fermi level in the gap. For a lower form of Be on Se (4−) there is only a rough estimate from PBEsol, by which it would pin the Fermi level later. Around the Be vacancy (2−), its 4 nearest Se (at first 2.23 to 2.26 Å away) move by under 0.05 Å on average.", "Se on Hg (4+), Se on Hg (3+), Se on Be (4+), Se on Be (3+), Hg on Se (4+) and Hg on Se (3+) are left out, since each doesn't hold that charge here, and takes electrons from the valence band or from distant atoms. Whether a defect holds a charge was tested only in PBEsol or r²SCAN, so a state that is left out might be held with the Fermi level between r²SCAN's band edge and HSE06's. The p-type limit lies beyond r²SCAN's own band edge, so such a state could pin the Fermi level sooner. A hole or an electron in a wide orbital that is made of a band's own states is taken to move with that band's edge from r²SCAN to HSE06. The formation energies above include that change, which is 0.29 eV for the Hg vacancy (−, spin 1/2)."]}, "run_times": {"this_property": ["Our DFT code, r²SCAN single point (16 atoms, 36 k-points): 16 s on 4 vCPUs (AMD EPYC).", "Our DFT code, HSE06 single point (16 atoms, 54 k-points): 5.3 min on 16 vCPUs (Intel Xeon).", "Our DFT code, r²SCAN single point with band energies (16 atoms, 54 k-points, bands at 4 k-points): 27 s on 4 vCPUs (AMD EPYC).", "Our DFT code, r²SCAN DFPT Γ-point phonons, permittivity and Born charges with their ground state (16 atoms, 72 k-points, further k-points of its own for the field's response): 3.0 min on 16 vCPUs (AMD EPYC).", "pydefect, finite-size charge corrections, 99 runs: 2 to 3 s each on 4 vCPUs, summing to 4.1 min.", "Its runs, timed or not, include those on the perfect crystal, and any on an element, but not those behind its hull of competing phases."]}}